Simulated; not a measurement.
{"formula": "Cs3NaBe2H8", "space_group": "P-3m1", "property": "electric field gradients and quadrupole couplings", "method": {"name": "r²SCAN", "program": "dft", "known_error": "In our tests on 74 crystals, 83 quadrupole couplings of various elements lay typically 10% from the measured ones, and within 25% four times in five, though small ones can be far off."}, "notes": ["The gradients are for atoms at rest. Vzz is the tensor's principal value of largest size. A coupling is the size of eQVzz/h, for the isotope's tabulated quadrupole moment Q (Stone, IAEA, INDC(NDS)-0833, 2021). A site's number counts its element's sites in the structure's order.", "Our tests had no ²H.", "The remaining notes are on the crystal's structure and ground state.", "The gap in r²SCAN is typically 20 to 30% too narrow, by our tests."], "structure": {"cell": {"a": 5.884, "c": 7.988}, "sites": [["Cs", "1a", 0, 0, 0], ["Cs", "2d", "1/3", "2/3", 0.2899], ["Na", "1b", 0, 0, 0.5], ["Be", "2d", "1/3", "2/3", 0.7242], ["H", "2d", "1/3", "2/3", 0.9059], ["H", "6i", 0.1972, 0.8028, 0.6611]], "relaxed_in": "r²SCAN", "starting_structure": "a calculated one, made by putting other elements into a structure from the Materials Project or the Crystallography Open Database and relaxing it with the learned potential PET-OMat"}, "values": {"sites": {"Cs1": {"Vzz_1e21_V_per_m2": 0.35, "asymmetry": 0.0, "isotope": "133Cs", "quadrupole_coupling_size_MHz": 0.029, "highest_NQR_line_MHz": 0.006}, "Cs2": {"Vzz_1e21_V_per_m2": 4.17, "asymmetry": 0.0, "isotope": "133Cs", "quadrupole_coupling_size_MHz": 0.346, "highest_NQR_line_MHz": 0.074}, "Na": {"Vzz_1e21_V_per_m2": 0.33, "asymmetry": 0.0, "Vzz_axis": "along c", "isotope": "23Na", "quadrupole_coupling_size_MHz": 0.838, "highest_NQR_line_MHz": 0.419}, "Be": {"Vzz_1e21_V_per_m2": -0.149, "asymmetry": 0.0, "isotope": "9Be", "quadrupole_coupling_size_MHz": 0.19, "highest_NQR_line_MHz": 0.095}, "H1": {"Vzz_1e21_V_per_m2": 0.87, "asymmetry": 0.0, "isotope": "2H", "quadrupole_coupling_size_MHz": 0.06, "highest_NQR_line_MHz": 0.045}, "H2": {"Vzz_1e21_V_per_m2": 0.8, "asymmetry": 0.1, "isotope": "2H", "quadrupole_coupling_size_MHz": 0.055, "highest_NQR_line_MHz": 0.043}}}, "ground_state": {"method": "r²SCAN", "program": "dft", "energy_above_hull_meV_per_atom": 19, "magnetic_order": "none"}, "run_times": {"this_property": ["r²SCAN single point with electric field gradients (14 atoms, 240 k-points): 8 s on 4 vCPUs (Intel Xeon)."]}}